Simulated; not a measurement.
{"formula": "Zr4MoPd3", "space_group": "P4/mmm", "property": "optical response and colour of a metal", "method": {"name": "r²SCAN", "program": "dft", "known_error": "In our tests on 21 metals, its reflectance near 633 nm missed the measured one by 4 percentage points in the median, but by 19 to 28 in copper, TiN and AuAl₂, and in an earlier test by 38 in VN."}, "notes": ["The spectrum is that of independent particles, without local fields or spin–orbit coupling. The free electrons' damping isn't calculated, but taken as 0.1 eV. The transitions between bands are smeared by 0.1 eV, and their lifetimes, which would smooth peaks and dips, are left out.", "A reflectance is a flat surface's at normal incidence, and the colour is that of its mirror reflection in daylight. They and ε are means over polarisations. The film is free-standing and has that mean ε, and the sunlight is AM1.5G. The sphere is far smaller than the wavelength, and a value for a range is a mean over photon energy.", "The lowest plasmon is taken as the first energy at which ε₁ rises through zero with an ε₂ under 2, or under 5 if that zero is sharp. The strongest peak of energy loss can lie far higher. Over 8 eV ε₁ often grazes zero, so the plasmon can be many eV wide, and another zero could have counted. Its energy hasn't been tested against measurement."], "values": {"unscreened_plasma_energy_of_free_electrons_eV": 4.56, "least_unscreened_plasma_energy_over_polarisations_eV": 4.06, "polarisation_of_plasmon_and_onset": "across c", "lowest_plasmon_eV": 11.55, "interband_onset_eV": null, "reflectance_percent": {"450 nm": 42, "550 nm": 53, "633 nm": 62, "650 nm": 63}, "permittivity_at_633_nm": {"ε1": -9.2, "ε2": 17}, "interband_ε2": {"0.5 eV": 99, "0.75 eV": 49, "1 eV": 37, "1.25 eV": 28, "1.5 eV": 24, "2 eV": 15, "3 eV": 12, "5 eV": 13}, "plasmonic_quality_−ε1/ε2_at_633_nm": 0.54, "colour_CIELAB": {"L*": 78, "a*": 3, "b*": 12, "C*": 12}, "sunlight_absorbed_by_an_opaque_piece_percent": 37, "daylight_through_a_10_nm_film_percent": 32, "width_of_hyperbolic_range_eV": 0.0, "absorption_of_a_small_sphere_in_water_um2_per_um3": {"400 to 700 nm": 19, "700 to 1350 nm": 4.8}, "mean_interband_ε2_from_800_to_2500_nm": 42}, "structure": {"cell": {"a": 3.318, "c": 13.503}, "sites": [["Zr", "2g", 0, 0, 0.1188], ["Zr", "2g", 0, 0, 0.3744], ["Mo", "1c", 0.5, 0.5, 0], ["Pd", "1d", 0.5, 0.5, 0.5], ["Pd", "2h", 0.5, 0.5, 0.2482]], "relaxed_in": "r²SCAN", "starting_structure": "a calculated one from the Alexandria database"}, "ground_state": {"method": "r²SCAN", "program": "dft", "energy_above_hull_meV_per_atom": 64, "magnetic_order": "none"}, "notes_on_the_results": {"notes": ["The free electrons' plasma energy is 4.56 eV (4.8 across c and 4.1 along c). The plasmon is given for light polarised across c, where the crystal conducts best. That polarisation's ε₁ first rises through zero at 2.73 eV, but with an ε₂ of 10 that is too damped to count as a plasmon. The lowest zero that is sharp, or has little loss, is the plasmon at 11.55 eV.", "Up to 8 eV, the mean ε₂ of the transitions between bands has a local peak of 15 at 4.3 eV. For light polarised across c, the ε₂ of the transitions between bands is already over 1 at 0.3 eV, the lowest energy that is looked at, so no onset is given. A clear window, in which it stays under 1 just above the plasmon, is looked for only where the plasmon lies under 5 eV.", "At 633 nm, by axis, ε is −12 + 20i across c and −3.8 + 11i along c. Depending on the polarisation, it reflects 67% across c and 52% along c, a contrast of 15 points.", "The absorption of a small sphere of it in water has no strong, clear peak between 0.5 and 5 eV, but rises to 41 μm² per μm³ by 5 eV. The sphere's plasmon needs ε₁ near −3.5 and a small ε₂.", "From 2.21 eV to 2.72 eV, ε₁ is negative for one polarisation and positive for another, and that is the widest of several such stretches. But to count as hyperbolic it has to be larger in size than ε₂ in both, and no such range is 0.05 eV wide. Within that stretch it comes nearest at 2.49 eV, where ε is −3.0 + 11i across c and 2.8 + 11i along c."]}, "run_times": {"this_property": ["r²SCAN single point with independent-particle optics (8 atoms, 392 k-points, 144 bands, k·p interpolation between the k-points): 95 s on 4 vCPUs (AMD EPYC)."]}}